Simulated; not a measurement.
{"what": "Modifying a surface, as before an etch: added F, on bare VN(100)", "coverage": "16 F atoms in the cell, which is 23.9 per nm², or 2 for each (1×1) cell of the unreconstructed face", "series": "The coverage changes, through 1, 2, 4, 6, 8, 12 and 16 in the cell.", "method": "Plane-wave PAW DFT in our DFT code, with a smooth cutoff centred on 570 eV, a shifted 4×4 mesh, a dipole correction, and Gaussian smearing of 0.2 eV, extrapolated to zero. Slabs and gases were relaxed in r²SCAN+rVV10. RPBE and rev-vdW-DF2 are single points on the r²SCAN+rVV10 structures and lattice, and of those only rev-vdW-DF2 has dispersion. The cell keeps the untreated lattice, so a modified layer can be strained. Energies have no zero-point, thermal or spin–orbit terms, and none is a barrier. Each slab's energy had a search for lower electronic states, spin-polarised ones included. Each gas is the lowest of a few shapes, in each functional's own lowest spin, which needn't be the measured ground state.", "starting_surface": "V₃₂N₃₂, over 67.0 Å². The slab was cut from the bulk crystal, with 4 atomic layers. The lowest 2 are held at the bulk's places.", "search": "Basin hopping with short anneals, on the learned potentials PET-MAD-XS and PET-MAD-S (1.6), which have no spin, tried 22,743 structures, with the added atoms on the surface, in its bonds and beneath it. From the lowest, 400 more were tried on another learned potential. The lowest structures on like materials and with other added elements were also tried here, first on a learned potential. The surface's own atoms could move, but none was added or lost. A structure didn't count if a molecule had come off, if two like added atoms had bonded, if one lay among the held atoms, or if it stood over 6 Å above the starting top. DFT calculated 20 of them and relaxed 5, with PET-MAD-S choosing the optimiser's steps. The lowest in this cell needn't be the real surface's form, nor one that it can reach.", "known_errors": "This surface's values haven't been checked against measurements. On elemental metals, r²SCAN+rVV10 overbound 14 measured adatoms by a mean 12% of their bonds (0.41 eV), and RPBE erred by 5%. Against nine measured enthalpies of reactions among main-group gases, the bare electronic energies were off by a mean 2% (0.16 eV) in r²SCAN+rVV10, 8% in RPBE, 5% in rev-vdW-DF2 and 2% in HSE06. Against four of tungsten's fluorides, which also lack spin–orbit coupling, r²SCAN+rVV10 overbound by a mean 7% (0.9 eV). Removal energies haven't been checked against measurements, and aren't etch rates. They can jump by several eV between coverages, with how well the hole heals. Of about 1,600 whose remaining atoms another calculation also reached, a fifth were over 10% lower with the rest in its lowest known form. RPBE's removal energies can be far below the others'. In one test each on Si, TiN and HfO₂, relaxing the slabs in RPBE at its own volume raised them by 1, 5 and 19% (up to 0.65 eV), which closed under a fifth of that difference. A second search, twice as hard and from another seed, ended over 0.05 eV a cell above or below the first in 3 of 78 plain overlayers, and in 33 of 76 rebuilt layers. Those 33 differed by a median 3% of the mean reaction energy (0.04 eV), and four by over 10%. On the same structures and one k-point, VASP differed from our DFT code by a mean 0.7% in both 173 reaction energies (0.01 eV) and 100 removal energies (0.03 eV). Lower structures can still have been missed. A rebuilt layer's shift of levels depends on the structure that its search ended in, which all the methods share. In 76 such layers a second search moved it by a mean 22% (0.24 eV) in r²SCAN+rVV10, and by up to 2 eV, with a change of sign. It moved 78 plain overlayers' shifts by a mean 4%, and seven of those by 0.05 to 0.5 eV. ", "doubts": ["Some of these results are doubtful; see the notes after them."], "lowest_structure_in_r²SCAN+rVV10": "Back bonds broken in the cell: 24. Added atoms that lie beneath a neighbour: 8. Atoms other than H, N, O, S and halogens that lie over 1.2 Å from the starting places that they best match: 8 V (up to 6.0 Å; 8 lifted by over 1.5 Å, and at most 5.6). With so many moved, another matching of the atoms could give far fewer broken and new bonds. The added atoms have parted a group of 32 of its own atoms from the rest, so which atom came from where is unsure.", "reaction_energies_eV (negative is downhill)": [{"reaction": "1/2 F₂(g) → F(surface)", "mean_from_the_starting_surface": {"r²SCAN+rVV10": -3.65, "RPBE": -3.22, "rev-vdW-DF2": -3.39}, "methods_on_its_sign": "they agree", "mean_from_12_to_16_in_the_cell": {"r²SCAN+rVV10": -3.56, "RPBE": -3.07, "rev-vdW-DF2": -3.43}}, {"reaction": "F(g) → F(surface)", "mean_from_the_starting_surface": {"r²SCAN+rVV10": -4.51, "RPBE": -4.2, "rev-vdW-DF2": -4.57}, "methods_on_its_sign": "they agree"}, {"reaction": "HF(g) → F(surface) + 1/2 H₂(g)", "mean_from_the_starting_surface": {"r²SCAN+rVV10": -0.84, "RPBE": -0.53, "rev-vdW-DF2": -0.68}, "methods_on_its_sign": "they agree"}], "taking_off_an_atom": {"about": "The energy to take one atom of the surface into the gas, alone or with ligands from within 5 Å. PET-MAD-S ranked up to 12 unlike atoms that have enough within that reach, mostly with only their own and the nearest others, and DFT relaxed what the easiest of those left behind. That had no further search, so each value is an upper bound on its reaction's energy in this cell. A lone atom was taken from a modified site. Bonds and moves are net changes, since a like atom can drop into the hole. Only these products were tried.", "from_this_surface": [{"leaves_as": "VF(g)", "its_unpaired_electrons_in_r²SCAN+rVV10": 4, "energy_eV": {"r²SCAN+rVV10": 6.82, "RPBE": 6.09, "rev-vdW-DF2": 7.25}, "methods_on_the_sign": "they agree", "bonds_cut": {"V–N": 1, "V–F": 3}, "net_bonds_gained_by_the_rest": {"V–N": -2}, "its_ligands": "It had 1 of its 1 ligand already.", "atoms_tried": 6, "largest_move_of_the_rest_Å": 0.55, "doubts": ["Some of these results are doubtful; see the notes after them."], "notes_on_the_results": {"doubts": ["It's magnetic in r²SCAN+rVV10 (28.6 μB over all atoms) but hardly or not at all in rev-vdW-DF2, so that may be r²SCAN's known excess of magnetism.", "In r²SCAN+rVV10 the program warned of: unconfirmed state.", "In RPBE the program warned of: unconfirmed state.", "In rev-vdW-DF2 the program warned of: unconfirmed state."]}}, {"leaves_as": "VF₅(g)", "its_unpaired_electrons_in_r²SCAN+rVV10": 0, "energy_eV": {"r²SCAN+rVV10": 3.99, "RPBE": 2.05, "rev-vdW-DF2": 3.57}, "methods_on_the_sign": "they agree", "bonds_cut": {"V–F": 4, "V–N": 1}, "its_ligands": "It had 4 of its 5 ligands, and took 1 from other atoms.", "atoms_tried": 6, "largest_move_of_the_rest_Å": 0.33, "doubts": ["Some of these results are doubtful; see the notes after them."], "with_the_rest_in_its_lowest_known_form": {"about": "Another calculation reached a lower structure of the remaining atoms, by taking VF off the surface with added F (12 in the cell), in another structure of that surface. Getting there from this one may take several hops, which weren't calculated, or only another order of the spins.", "energy_eV": {"r²SCAN+rVV10": 3.69, "RPBE": 1.85, "rev-vdW-DF2": 3.21}, "doubts": ["Some of these results are doubtful; see the notes after them."], "notes_on_the_results": {"doubts": ["It's magnetic in r²SCAN+rVV10 (30.5 μB over all atoms) but hardly or not at all in rev-vdW-DF2, so that may be r²SCAN's known excess of magnetism.", "In RPBE the program warned of: unconfirmed state."]}}, "notes_on_the_results": {"doubts": ["It's magnetic in r²SCAN+rVV10 (30.4 μB over all atoms) but hardly or not at all in rev-vdW-DF2, so that may be r²SCAN's known excess of magnetism.", "In r²SCAN+rVV10 the program warned of: unconfirmed state.", "In RPBE the program warned of: unconfirmed state.", "In rev-vdW-DF2 the program warned of: unconfirmed state."]}}, {"leaves_as": "NF₃(g)", "its_unpaired_electrons_in_r²SCAN+rVV10": 0, "energy_eV": {"r²SCAN+rVV10": 10.43, "RPBE": 8.77, "rev-vdW-DF2": 9.91}, "methods_on_the_sign": "they agree", "bonds_cut": {"V–N": 5, "V–F": 5}, "net_bonds_gained_by_the_rest": {"V–N": 4}, "its_ligands": "It had none of its 3 ligands, and took 3 from other atoms.", "atoms_tried": 6, "largest_move_of_the_rest_Å": 2.52, "doubts": ["Some of these results are doubtful; see the notes after them."], "notes_on_the_results": {"doubts": ["It's magnetic in r²SCAN+rVV10 (32.5 μB over all atoms) but hardly or not at all in rev-vdW-DF2, so that may be r²SCAN's known excess of magnetism.", "In r²SCAN+rVV10 the program warned of: unconfirmed state.", "In RPBE the program warned of: unconfirmed state.", "In rev-vdW-DF2 the program warned of: unconfirmed state."]}}], "from_the_starting_surface": [{"leaves_as": "V(g)", "its_unpaired_electrons_in_r²SCAN+rVV10": 5, "energy_eV": {"r²SCAN+rVV10": 7.63, "RPBE": 6.79, "rev-vdW-DF2": 8.02}, "methods_on_the_sign": "they agree", "bonds_cut": {"V–N": 5}, "atoms_tried": 1, "largest_move_of_the_rest_Å": 0.19, "doubts": ["Some of these results are doubtful; see the notes after them."], "with_the_rest_in_its_lowest_known_form": {"about": "Another calculation reached a lower structure of the remaining atoms, by taking VBr₄ off the surface with added Br (4 in the cell). Getting there from this one may take several hops, which weren't calculated, or only another order of the spins.", "energy_eV": {"r²SCAN+rVV10": 7.47, "RPBE": 6.84, "rev-vdW-DF2": 8.05}, "doubts": ["Some of these results are doubtful; see the notes after them."], "notes_on_the_results": {"doubts": ["It's magnetic in r²SCAN+rVV10 (34.9 μB over all atoms) but hardly or not at all in rev-vdW-DF2, so that may be r²SCAN's known excess of magnetism.", "In r²SCAN+rVV10 the program warned of: unconfirmed state.", "In RPBE the program warned of: unconfirmed state.", "In rev-vdW-DF2 the program warned of: unconfirmed state."]}}, "notes_on_the_results": {"doubts": ["It's magnetic in r²SCAN+rVV10 (34.2 μB over all atoms) but hardly or not at all in rev-vdW-DF2, so that may be r²SCAN's known excess of magnetism.", "In r²SCAN+rVV10 the program warned of: unconfirmed state.", "In RPBE the program warned of: unconfirmed state.", "In rev-vdW-DF2 the program warned of: unconfirmed state."]}}]}, "the_modified_layer": {"about": "All in r²SCAN+rVV10, as means over each group. For the surface's own atoms, two numbers are the values before and after the modification. Bonds are judged by distance. A back bond joins two of the starting surface's atoms, other than H and terminal groups, and counts as broken once it's 25% longer or another atom has gone into it. ICOHP (more negative for a stronger covalent bond, and not a bond energy) and the bond order ICOBI come from our DFT code's own, still provisional projection, and compare only between bonds of the same elements. Bader's charges are left out where their basins are in doubt. Löwdin's depend on the projection, and show only trends.", "added_atoms": [{"atoms": "8 F, bonded to 2 V, with at least one of those over 0.6 Å above it", "height_over_those_Å": 0.0, "Bader_charge_e": -0.72, "Löwdin_charge_e": -0.5, "F–V": {"length_Å": 1.953, "range_Å": [1.92, 2.02], "ICOHP_eV": -3.2, "ICOBI": 0.34}}, {"atoms": "6 F, bonded to 2 V", "height_over_those_Å": 1.04, "Bader_charge_e": -0.69, "Löwdin_charge_e": -0.47, "F–V": {"length_Å": 1.965, "range_Å": [1.84, 2.24], "ICOHP_eV": -3.07, "ICOBI": 0.37}}, {"atoms": "2 F, bonded to 1 V", "height_over_those_Å": 0.98, "Bader_charge_e": -0.58, "Löwdin_charge_e": -0.39, "F–V": {"length_Å": 1.73, "ICOHP_eV": -6.01, "ICOBI": 0.87}}], "lowest_and_highest_added_atom_over_the_starting_top_Å": [-2.36, 4.43], "mean_distance_to_the_nearest_like_added_atom_Å": {"F": 2.74}, "the_surface's_atoms": [{"atoms": "16 V, bonded to 1 F of the added atoms", "rise_Å": -0.1, "Bader_charge_e": [1.69, 1.87], "change_of_Löwdin_charge_e": 0.15, "size_of_the_Hirshfeld_moment_μB": [1.08, 0.9], "back_bonds_an_atom": {"before": 5.5, "kept": 5.0, "broken": 0.5}, "kept_back_bonds": {"to": "N", "length_Å": [2.04, 2.04], "ICOHP_eV": [-3.42, -3.51], "ICOBI": [0.511, 0.541]}}, {"atoms": "6 lifted V, bonded to 1 F of the added atoms", "rise_Å": 3.69, "Bader_charge_e": [1.63, 1.87], "change_of_Löwdin_charge_e": 0.19, "size_of_the_Hirshfeld_moment_μB": [1.18, 0.48], "back_bonds_an_atom": {"before": 6.0, "kept": 5.0, "broken": 1.0}, "kept_back_bonds": {"to": "N", "length_Å": [2.066, 2.019], "ICOHP_eV": [-3.13, -3.85], "ICOBI": [0.432, 0.623]}}, {"atoms": "2 lifted V, bonded to 4 F of the added atoms", "rise_Å": 5.59, "Bader_charge_e": [1.63, 2.16], "change_of_Löwdin_charge_e": 0.62, "size_of_the_Hirshfeld_moment_μB": [1.18, 1.06], "back_bonds_an_atom": {"before": 6.0, "kept": 1.0, "broken": 5.0}, "kept_back_bonds": {"to": "N", "length_Å": [2.064, 1.824], "ICOHP_eV": [-3.08, -5.69], "ICOBI": [0.411, 1.09]}}], "broken_back_bonds_in_the_cell": 24, "the_cell's_net_and_summed_absolute_moments_μB": {"before": [5.45, 36.8], "after": [3.29, 30.0], "note": "18.2 of that last sum lies on the held atoms at the slab's back, and not in the modified layer."}}, "levels_eV": {"work_function_before_and_after": {"r²SCAN+rVV10": [3.64, 6.14], "RPBE": [3.5, 5.66], "rev-vdW-DF2": [4.04, 6.0]}, "its_change": {"r²SCAN+rVV10": 2.49, "RPBE": 2.16, "rev-vdW-DF2": 1.96}}, "other_structures": {"others_that_r²SCAN+rVV10_relaxed_to_within_0.01_to_0.2_eV_a_cell": 1}, "structure": {"about": "Relaxed in r²SCAN+rVV10, in Cartesian Å, and without its 16 deepest atoms.", "cell": [[8.183, 0.0, 0.0], [0.0, 8.183, 0.0], [0.0, 0.0, 26.0]], "added": ["F 6.13 3.59 12.77", "F 2.05 7.60 12.76", "F 6.13 0.35 12.01", "F 2.04 4.26 11.94", "F 0.12 6.07 11.85", "F 3.97 6.06 11.84", "F 4.22 2.12 11.82", "F 8.04 2.13 11.81", "F 2.05 6.12 6.01", "F 6.14 2.05 6.00", "F 6.14 6.17 5.99", "F 2.04 2.04 5.99", "F 0.01 4.09 5.99", "F 4.08 4.09 5.99", "F 4.12 8.18 5.99", "F 8.15 8.18 5.99"], "others": ["V 2.04 6.16 11.79", "V 6.13 2.18 11.79", "N 2.04 6.12 9.99", "N 6.14 6.19 9.97", "V 2.05 4.04 9.96", "N 8.15 8.16 9.96", "N 4.12 8.15 9.96", "N 6.13 2.04 9.95", "N 2.05 2.01 9.94", "V 7.99 6.31 9.92", "V 4.30 6.30 9.91", "V 0.18 1.83 9.88", "V 3.93 1.82 9.87", "V 6.14 8.18 9.79", "N 0.12 4.07 9.77", "N 3.97 4.07 9.76", "N 6.14 0.02 8.05", "V 0.00 4.09 8.01", "V 4.08 4.10 8.00", "V 2.03 6.11 7.98", "N 4.10 6.14 7.97", "N 8.17 6.14 7.96", "N 8.18 2.03 7.95", "N 4.09 2.03 7.94", "V 6.12 2.23 7.94", "N 2.05 4.05 7.94", "V 2.05 2.07 7.93", "V 0.19 0.01 7.90", "V 3.90 8.18 7.90", "V 6.15 5.94 7.90", "N 6.14 4.12 7.89", "N 2.05 8.17 7.86", "V 4.09 4.09 4.05", "V 6.14 6.14 4.05", "V 4.09 0.00 4.05", "V 6.14 2.05 4.05", "V 0.00 4.09 4.05", "V 2.05 6.14 4.05", "V 0.00 0.00 4.05", "V 2.05 2.05 4.05", "N 6.14 4.09 4.05", "N 0.00 6.14 4.05", "N 6.14 0.00 4.05", "N 0.00 2.05 4.05", "N 2.05 4.09 4.05", "N 4.09 6.14 4.05", "N 2.05 0.00 4.05", "N 4.09 2.05 4.05"]}, "notes_on_the_results": {"doubts": ["It's magnetic in r²SCAN+rVV10 (30.0 μB over all atoms) but hardly or not at all in rev-vdW-DF2, so that may be r²SCAN's known excess of magnetism.", "In r²SCAN+rVV10 the program warned of: unconfirmed state.", "In RPBE the program warned of: unconfirmed state, unfinished search.", "In rev-vdW-DF2 the program warned of: unconfirmed state.", "Of the starting surface: It's magnetic in r²SCAN+rVV10 (36.8 μB over all atoms) but hardly or not at all in rev-vdW-DF2, so that may be r²SCAN's known excess of magnetism.", "Of the starting surface: In r²SCAN+rVV10 the program warned of: unconfirmed state.", "Of the starting surface: In RPBE the program warned of: unconfirmed state.", "Of the starting surface: In rev-vdW-DF2 the program warned of: unconfirmed state.", "An added atom is bonded to a held one, so the slab is thin for this layer.", "In r²SCAN+rVV10 the work function of the slab's held back has moved by -0.25 eV (8%), so the slab is thin for this layer."]}, "run_times": ["r²SCAN+rVV10 relaxation of the starting surface in our DFT code, with other functionals' single points (64 atoms): 5,488 s on 16 vCPUs (AMD EPYC).", "r²SCAN+rVV10 relaxations of a gas in our DFT code, with other functionals' single points, 8 runs (1 to 6 atoms): 29 to 2,830 s each on 8 vCPUs (AMD EPYC, AMD EPYC 9755).", "relaxations with the treatment undone, on the learned potential PET-MAD-S (1.6): 33 s on 32 vCPUs (Intel Xeon 6975P-C).", "r²SCAN+rVV10 relaxations of the surfaces that products leave behind, in our DFT code, with other functionals' single points, 2 runs (63 to 78 atoms): 2,286 to 17,926 s each on 32 vCPUs (AMD EPYC, Intel Xeon 6975P-C).", "basin hopping on the learned potentials PET-MAD-XS and PET-MAD-S (1.6), 2 runs (80 atoms): 1,893 to 1,953 s each on 16 vCPUs (AMD EPYC, Intel Xeon).", "random changes to structures, with no calculation, 2 runs: 9 to 10 s each on 4 vCPUs (AMD EPYC).", "relaxations with a learned potential, and not DFT, 4 runs (80 atoms): 1 to 35 s each on one shared H100.", "r²SCAN+rVV10 relaxations of a coverage's candidates in our DFT code, with other functionals' single points (80 atoms): 10,677 s on 32 vCPUs (AMD EPYC).", "a look for atoms to remove, on the learned potential PET-MAD-S (1.6): 48 s on 32 vCPUs (AMD EPYC 9755)."]}